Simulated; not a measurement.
{"material": "amorphous SiO₂/largely crystalline HfO₂ with an oxide layer of 75% Sc and 25% Be", "family": "dipole layers between amorphous silica and largely crystalline hafnia", "design": {"dopant": "Be", "codopant": "Sc", "share": 75}, "added_cations_1e14_per_cm2": {"Be": 1.81, "Sc": 5.44}, "method": "Learned potentials made this structure. NEP89 quenched the two films, and PET-MAD relaxed them, and then, with every mass set to 25 u, melted the middle of the stack at 5000 K, held it at 3200 K for 4.5 ps, cooled it to 1400 K in 9 ps and then to 100 K, and relaxed it. r²SCAN at 500 eV (PAW, Γ point, dipole correction) then relaxed it for up to 12 steps, towards 0.12 eV/Å. Atoms tagged 0 stayed where the potentials put them, and those tagged 2 moved as one body. The undoped stacks' and crystalline oxides' values were calculated beforehand in the DFT code, with the same PAW files. A threshold shift is the vacuum step of a blank, which is the same stack with a layer of HfO₂, less this stack's.", "check_against_measurements": "This method missed its check: for six elements, differences between mean shifts were 0.32 V off, where 0.25 was allowed and predicting no change gives 0.44. That supports a large change's direction, and not its size. The other quantities are unchecked. No measured shift was compared for Be. Measured with Sc alone, in other stacks: −0.05 V for a whole film of its oxide, with fixed charge taken out (Adachi et al., ECS Transactions 11(4), 157, 2007).", "limits": "There is no silicon channel, gate metal or fixed charge, and the layer was put at the interface by hand. The potentials have no explicit long-range electrostatics. PET-MAD's energies favour large dipoles more than r²SCAN's do, so it probably exaggerates differences between layers. The slab's free faces can set its gap. The melt's height is fixed by an assumed volume for each oxide, which the added thickness mostly repeats.", "note": "This is one small glass. Its step scatters from glass to glass by 0.6 to 1.2 V, depending on the layer, so only the mean of many is a prediction. A state's shares are as the DFT code divides it among the atoms, and another division would give other shares.", "zero_of_the_shifts": "The blank only adds HfO₂ to HfO₂, which should shift nothing, yet its vacuum step lies 0.26 ± 0.05 V from that of the stack with no layer, for an unknown cause. So the zero of these shifts is unsure by about that much, and those from the blank were mostly more negative than the measured ones. This layer's mean shift is negative from the blank and positive from the stack with no layer, so the calculation doesn't show which way it moves a threshold.", "threshold_shift_of_all_cells_V": {"mean": -0.103, "standard_error": 0.061, "cells": 128, "mean_from_the_stack_with_no_layer": 0.162}, "r2SCAN": {"vacuum_step_hafnia_less_silica_eV": -1.057, "slab_gap_eV": 4.341, "highest_filled_state_shares": {"O": 0.95, "Si": 0.01, "Hf": 0.02, "Sc": 0.02, "Be": 0.0}, "lowest_empty_state_shares": {"O": 0.32, "Si": 0.0, "Hf": 0.26, "Sc": 0.42, "Be": 0.0}, "threshold_shift_V": 0.603, "largest_force_left_eV_per_angstrom": 0.075, "dopants": {"Be": {"effective_coordination_number": 3.96, "oxygen_bond_angstrom": 1.671, "share_of_its_oxygens_on_Si": 0.43, "share_of_its_oxygens_on_Hf": 0.86}, "Sc": {"effective_coordination_number": 5.18, "oxygen_bond_angstrom": 2.09, "share_of_its_oxygens_on_Si": 0.12, "share_of_its_oxygens_on_Hf": 0.84}}, "Si_O_Si_bridges": 43, "oxygens_on_one_Si": 10, "O_O_bonds": 0}, "structure_from_the_learned_potentials": {"cell_angstrom": [10.5, 10.5, 29.0], "elements": "O O Si Si Si O O O Si O O Si O O Si O Si O Si Si O O O O O Si O Si O O O O Si O Si Si O O Si O O O O Si O O O O O O Si O O Si O O O O O O Si O Si O Si Si O O O Si Si O O O O O O O Hf O O Hf O Hf O Hf Hf O Hf O Hf Hf O O Hf O O O Hf O O O O O O Hf O O Hf O O Hf O O Hf O Hf O Hf O Hf Hf Hf O Hf O Hf O O O Hf O O O O O O O O O Hf O O Hf Sc O O Sc O Sc O O O O Be O O Sc Sc Sc O O Be", "tags": "1110001110011001101110100001111000000010001001111010111100111110101110002211112111212211122112112221222112211121111121111221221112121211221111121111111111111111111", "positions_angstrom": [[5.77, 0.267, 11.532], [9.358, 1.8, 9.955], [0.649, 6.314, 11.452], [5.177, 0.056, 7.209], [10.236, 8.836, 7.595], [8.065, 0.122, 8.908], [1.09, 3.598, 14.714], [2.692, 9.688, 10.462], [8.032, 2.551, 10.612], [1.141, 4.42, 7.989], [4.697, 5.555, 6.028], [0.169, 4.737, 13.902], [8.199, 4.165, 10.608], [2.021, 5.082, 5.624], [1.091, 3.98, 6.422], [1.112, 7.815, 11.725], [5.874, 10.073, 12.985], [6.965, 6.523, 7.172], [9.414, 0.095, 9.837], [4.826, 5.063, 9.876], [1.093, 6.084, 9.91], [5.476, 10.496, 8.772], [8.017, 6.67, 9.58], [4.266, 1.364, 6.81], [8.49, 2.088, 7.179], [3.159, 6.142, 6.154], [2.283, 10.496, 5.839], [5.51, 0.975, 10.09], [1.058, 5.205, 12.581], [1.401, 1.394, 10.844], [5.048, 6.629, 10.451], [9.384, 10.019, 6.799], [2.674, 8.983, 6.352], [4.204, 9.258, 6.93], [2.622, 1.268, 6.822], [8.585, 3.684, 6.836], [8.774, 4.814, 8.016], [2.877, 6.382, 7.742], [2.589, 0.758, 9.945], [6.706, 0.15, 6.603], [2.934, 7.616, 5.47], [1.292, 8.655, 7.184], [1.535, 10.114, 12.773], [8.154, 0.487, 7.33], [1.854, 2.555, 6.244], [9.797, 10.323, 11.396], [3.259, 4.748, 9.647], [7.171, 10.387, 13.967], [5.225, 4.207, 11.235], [9.471, 7.399, 7.402], [5.049, 4.409, 12.864], [7.084, 4.106, 6.245], [7.102, 6.227, 11.958], [0.559, 0.667, 12.034], [6.622, 2.14, 9.872], [5.936, 8.465, 12.571], [10.009, 3.853, 5.989], [5.543, 4.683, 8.392], [3.398, 8.284, 12.73], [9.564, 6.262, 11.57], [8.216, 5.755, 10.911], [3.718, 3.775, 13.502], [2.244, 8.946, 11.879], [2.164, 1.002, 8.382], [5.683, 6.992, 11.944], [2.068, 5.464, 8.805], [9.277, 3.946, 13.676], [3.985, 1.541, 10.184], [7.894, 1.993, 12.112], [8.352, 6.4, 8.035], [6.032, 5.204, 6.919], [10.206, 9.215, 9.176], [9.448, 3.309, 21.885], [1.942, 10.17, 21.266], [6.985, 1.912, 20.765], [2.525, 3.607, 17.527], [7.504, 8.35, 16.184], [2.178, 10.196, 18.006], [3.384, 8.57, 21.715], [2.497, 5.949, 15.128], [7.694, 4.513, 19.827], [8.769, 8.96, 17.762], [10.026, 8.654, 23.53], [5.944, 3.671, 20.517], [1.973, 1.575, 23.191], [3.154, 1.533, 21.528], [3.636, 8.76, 17.71], [5.018, 5.659, 20.537], [3.018, 3.906, 15.348], [4.202, 3.352, 21.681], [8.759, 1.391, 21.68], [0.703, 0.025, 19.576], [0.032, 8.554, 19.216], [6.883, 4.726, 22.425], [5.976, 10.46, 20.551], [7.446, 4.887, 16.715], [9.839, 7.004, 21.644], [7.285, 7.716, 23.456], [6.01, 6.59, 22.504], [2.226, 1.23, 15.263], [9.953, 10.145, 21.39], [1.577, 3.526, 21.391], [2.054, 8.621, 23.345], [4.638, 1.305, 19.805], [5.008, 8.156, 15.875], [0.699, 6.896, 23.105], [1.796, 6.785, 21.406], [2.158, 1.764, 19.58], [6.287, 7.565, 19.545], [2.426, 5.046, 19.658], [1.965, 5.001, 23.414], [6.262, 9.922, 15.816], [5.29, 9.279, 18.879], [7.829, 7.008, 18.258], [8.81, 5.097, 18.216], [7.678, 9.17, 19.756], [8.792, 5.213, 21.646], [10.147, 1.74, 20.065], [0.91, 3.417, 19.353], [4.761, 10.466, 14.166], [1.147, 6.894, 19.404], [3.096, 5.146, 21.706], [0.584, 3.358, 23.085], [10.478, 6.211, 17.73], [8.455, 8.513, 22.051], [9.968, 1.393, 23.373], [0.95, 6.997, 16.114], [10.254, 5.117, 19.957], [7.574, 0.103, 17.265], [7.452, 10.306, 22.049], [3.892, 5.155, 18.208], [9.989, 5.184, 23.426], [10.086, 0.194, 17.862], [5.469, 8.361, 21.268], [7.498, 6.86, 21.072], [2.952, 8.213, 19.753], [4.014, 6.737, 22.766], [4.38, 10.494, 21.953], [5.054, 3.588, 18.685], [2.328, 8.614, 15.761], [8.657, 2.112, 13.881], [5.104, 6.82, 18.087], [2.428, 6.884, 17.731], [0.76, 10.243, 22.979], [8.959, 1.686, 17.057], [7.6, 2.208, 15.632], [9.863, 3.352, 17.919], [3.779, 1.779, 18.04], [10.333, 6.016, 14.818], [3.631, 7.503, 14.494], [10.246, 8.639, 16.331], [6.286, 3.912, 13.773], [0.115, 1.691, 13.172], [4.44, 2.406, 15.903], [3.842, 0.921, 15.316], [4.432, 0.099, 16.746], [4.677, 5.031, 16.238], [1.039, 10.266, 16.242], [6.442, 6.681, 16.539], [6.155, 3.579, 15.702], [4.865, 6.097, 13.095], [10.113, 1.352, 15.483], [0.908, 1.955, 14.645]]}, "structure_after_r2SCAN": {"cell_angstrom": [10.5, 10.5, 29.0], "elements": "O O Si Si Si O O O Si O O Si O O Si O Si O Si Si O O O O O Si O Si O O O O Si O Si Si O O Si O O O O Si O O O O O O Si O O Si O O O O O O Si O Si O Si Si O O O Si Si O O O O O O O Hf O O Hf O Hf O Hf Hf O Hf O Hf Hf O O Hf O O O Hf O O O O O O Hf O O Hf O O Hf O O Hf O Hf O Hf O Hf Hf Hf O Hf O Hf O O O Hf O O O O O O O O O Hf O O Hf Sc O O Sc O Sc O O O O Be O O Sc Sc Sc O O Be", "tags": "1110001110011001101110100001111000000010001001111010111100111110101110002211112111212211122112112221222112211121111121111221221112121211221111121111111111111111111", "positions_angstrom": [[5.918, 0.264, 11.417], [9.432, 1.798, 9.873], [0.698, 6.267, 11.412], [5.177, 0.056, 7.209], [10.236, 8.836, 7.595], [8.065, 0.122, 8.908], [1.179, 3.56, 14.609], [2.75, 9.664, 10.38], [8.119, 2.578, 10.535], [1.141, 4.42, 7.989], [4.697, 5.555, 6.028], [0.204, 4.634, 13.785], [8.354, 4.185, 10.586], [2.021, 5.082, 5.624], [1.091, 3.98, 6.422], [1.373, 7.662, 11.789], [6.065, 10.085, 12.857], [6.965, 6.523, 7.172], [9.432, 0.1, 9.812], [4.848, 5.102, 9.843], [1.044, 6.117, 9.838], [5.476, 10.496, 8.772], [8.05, 6.679, 9.578], [4.266, 1.364, 6.81], [8.49, 2.088, 7.179], [3.159, 6.142, 6.154], [2.283, 10.496, 5.839], [5.583, 1.028, 10.033], [1.03, 5.014, 12.4], [1.476, 1.359, 10.814], [5.122, 6.666, 10.386], [9.384, 10.019, 6.799], [2.674, 8.983, 6.352], [4.204, 9.258, 6.93], [2.622, 1.268, 6.822], [8.585, 3.684, 6.836], [8.774, 4.814, 8.016], [2.877, 6.382, 7.742], [2.662, 0.748, 9.913], [6.706, 0.15, 6.603], [2.934, 7.616, 5.47], [1.292, 8.655, 7.184], [1.586, 10.023, 12.701], [8.154, 0.487, 7.33], [1.854, 2.555, 6.244], [9.822, 10.323, 11.369], [3.263, 4.809, 9.685], [7.4, 10.421, 13.797], [5.326, 4.218, 11.134], [9.471, 7.399, 7.402], [5.151, 4.402, 12.752], [7.084, 4.106, 6.245], [7.163, 6.181, 11.935], [0.636, 0.606, 11.969], [6.691, 2.198, 9.788], [6.155, 8.468, 12.491], [10.009, 3.853, 5.989], [5.543, 4.683, 8.392], [3.663, 8.39, 12.594], [9.615, 6.388, 11.573], [8.31, 5.771, 10.903], [3.804, 3.736, 13.304], [2.391, 8.91, 11.809], [2.164, 1.002, 8.382], [5.784, 7.014, 11.863], [2.068, 5.464, 8.805], [9.308, 3.838, 13.663], [4.044, 1.556, 10.168], [7.968, 1.986, 12.01], [8.352, 6.4, 8.035], [6.032, 5.204, 6.919], [10.206, 9.215, 9.176], [9.758, 3.269, 21.582], [2.252, 10.13, 20.963], [7.308, 1.867, 20.431], [2.716, 3.581, 17.316], [7.743, 8.401, 15.933], [2.414, 10.129, 17.743], [3.695, 8.53, 21.412], [2.649, 5.912, 14.853], [7.974, 4.47, 19.506], [9.035, 8.931, 17.528], [10.337, 8.613, 23.226], [6.239, 3.602, 20.186], [2.283, 1.535, 22.888], [3.464, 1.493, 21.225], [3.903, 8.734, 17.458], [5.322, 5.614, 20.214], [3.133, 3.867, 15.148], [4.512, 3.312, 21.378], [9.07, 1.35, 21.377], [0.992, -0.014, 19.296], [0.332, 8.5, 18.942], [7.194, 4.686, 22.122], [6.293, 10.413, 20.252], [7.658, 4.88, 16.465], [10.149, 6.963, 21.341], [7.596, 7.676, 23.153], [6.32, 6.55, 22.201], [2.399, 1.239, 15.058], [10.263, 10.104, 21.086], [1.888, 3.485, 21.088], [2.364, 8.581, 23.042], [4.962, 1.294, 19.524], [5.247, 8.179, 15.663], [1.01, 6.856, 22.802], [2.106, 6.745, 21.103], [2.456, 1.726, 19.298], [6.589, 7.504, 19.252], [2.72, 5.027, 19.38], [2.276, 4.96, 23.111], [6.5, 9.988, 15.675], [5.615, 9.227, 18.568], [8.14, 6.987, 17.953], [9.081, 5.064, 17.908], [7.99, 9.104, 19.505], [9.103, 5.173, 21.343], [10.431, 1.708, 19.746], [1.21, 3.396, 19.037], [4.987, 10.539, 14.024], [1.426, 6.842, 19.123], [3.407, 5.106, 21.402], [0.895, 3.318, 22.782], [10.781, 6.145, 17.46], [8.766, 8.473, 21.748], [10.279, 1.353, 23.07], [1.163, 6.967, 15.842], [10.544, 5.081, 19.666], [7.807, 0.072, 17.156], [7.763, 10.266, 21.746], [4.18, 5.168, 17.938], [10.299, 5.144, 23.123], [10.337, 0.14, 17.625], [5.78, 8.321, 20.964], [7.807, 6.812, 20.772], [3.281, 8.167, 19.462], [4.325, 6.696, 22.463], [4.691, 10.454, 21.65], [5.351, 3.559, 18.339], [2.55, 8.591, 15.508], [8.747, 1.962, 13.779], [5.431, 6.764, 17.783], [2.718, 6.854, 17.443], [1.071, 10.203, 22.676], [9.167, 1.645, 16.93], [7.69, 2.09, 15.539], [10.125, 3.334, 17.63], [4.03, 1.779, 17.786], [10.449, 5.976, 14.637], [3.847, 7.477, 14.328], [10.472, 8.604, 16.068], [6.378, 3.902, 13.657], [0.222, 1.676, 13.064], [4.59, 2.398, 15.696], [4.04, 0.935, 15.11], [4.651, 0.11, 16.553], [4.808, 5.014, 15.972], [1.259, 10.215, 15.993], [6.741, 6.706, 16.213], [6.311, 3.555, 15.578], [4.955, 6.094, 12.994], [10.259, 1.274, 15.33], [1.024, 1.937, 14.507]]}, "run_times": ["melt and quench of 2 cells with the learned potential PET-MAD, 64 runs (163 atoms): 2,626 to 5,977 s each on 4 vCPUs (AMD EPYC, Intel Xeon).", "r²SCAN relaxation, 128 runs (163 atoms): 97 to 1,027 s each on 16 vCPUs (AMD EPYC, Intel Xeon).", "HSE06 single point, 4 runs (163 atoms): 608 to 987 s each on 16 vCPUs (AMD EPYC, Intel Xeon)."]}